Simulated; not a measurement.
{"formula": "Mg(HSeO3)2", "space_group": "P2_1/c", "property": "refractive index and optical absorption", "method": {"name": "r²SCAN by independent particles, moved to HSE06's gap, without excitons, local fields, phonons or spin–orbit coupling", "program": "dft", "known_error": "In our tests on 54 crystals with direct gaps over 1.2 eV, it missed the refractive index measured below the gap by 3% on average, while Abbe numbers were about a quarter too high, and absorption near the edge was often only half the measured."}, "notes": ["Coordinates of k are in the reciprocal axes of the conventional cell.", "The remaining notes are on the crystal's structure and ground state.", "The gap in r²SCAN is typically 20 to 30% too narrow, by our tests."], "values": {"refractive_index_at_long_wavelengths": 1.75, "electronic_permittivity": 3.07, "refractive_index_at_589_nm": 1.78, "refractive_index_at_589_nm_by_polarisation": {"along b": 1.72, "at 16° from a": 1.8, "at 47° from c": 1.81}, "birefringence_at_long_wavelengths": 0.087, "birefringence_at_589_nm": 0.095, "abbe_number": 43, "onset_of_direct_absorption_at_1_per_μm_eV": 6.14, "onset_above_band_gap_eV": 0.2, "onset_of_direct_absorption_at_10_per_μm_eV": 6.32, "direct_absorption_at_589_nm_per_μm": 0, "efficiency_of_an_ideal_solar_cell_0.5_μm_thick_by_direct_absorption_percent": 0.0}, "structure": {"cell": {"a": 5.575, "b": 5.259, "c": 10.552, "beta": 120.9}, "sites": [["Mg", "2a", 0, 0, 0], ["H", "4e", 0.2968, 0.0394, 0.5273], ["Se", "4e", 0.3226, 0.6824, 0.3348], ["O", "4e", 0.1745, 0.5753, 0.7202], ["O", "4e", 0.2572, 0.7527, 0.9714], ["O", "4e", 0.3141, 0.2165, 0.5677]], "relaxed_in": "r²SCAN", "starting_structure": "a calculated one from the Materials Project"}, "ground_state": {"method": "r²SCAN", "program": "dft", "energy_above_hull_meV_per_atom": 0, "magnetic_order": "none"}, "notes_on_the_results": {"notes": ["Every transition is moved up by 1.08 eV, which makes the least direct gap 6.12 eV, as in HSE06. The band gap in HSE06 is 5.95 eV, and without phonons nothing is absorbed between the two.", "The transition across r²SCAN's least direct gap, at the zone-boundary point k = (0.5, 0, 0), is forbidden or nearly so: its Kane energy 2|p|²/m is under 0.01 eV. The first transition at that point whose mean Kane energy is 1 eV or more lies 0.11 eV higher.", "Some polarisation reaches 1 per μm at 6.12 eV, and at 6.21 eV all of them do, a spread of 0.09 eV. The first polarisation lies at 16° from a and the last at 13° from c, 89° apart.", "Up to 13 eV, the mean ε₂, smoothed, has peaks of 3.6 at 7.0 eV, 4.0 at 8.2 eV, 2.3 at 11.4 eV and 3.0 at 12.4 eV.", "The onsets share the error of HSE06's gap. In our tests on crystals other than halides to which it gave 4 to 6 eV, HSE06 missed 14 measured band gaps by 0.4 eV on average, nearly always too narrow, and 28 edges of absorption by as much, either way."]}, "run_times": {"this_property": ["HSE06 single point with band energies (22 atoms, 18 k-points, bands at 6 k-points): 24 s on 16 vCPUs (AMD EPYC).", "r²SCAN single point with independent-particle optics, 2 runs (22 atoms, 64 k-points): 27 s (1 k-point for the optics, 40 empty bands) and 15 min (61 empty bands) on 4 vCPUs (AMD EPYC).", "Together these used 69 vCPU-minutes."]}}